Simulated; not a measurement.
{"formula": "Rb2Si2S5", "space_group": "C2/c", "property": "phonon spectrum", "method": {"name": "harmonic phonons by finite displacements in r²SCAN+rVV10", "program": "The DFT code for the forces and phonopy 4.13 for the interpolation, with our own scripts for the force constants and sums", "known_error": "In our tests of r²SCAN on insulators without moments, the highest optical frequency at Γ, without any longitudinal shift, was typically 1.3% from the measured one (91 crystals) and the entropy at 298 K 1.2% (62), with nine in ten within about 6 and 4%, but one soft polar mode was 30% too low."}, "notes": ["The force constants are from frozen waves at 6 distinct wavevectors, on a superlattice that is at least 18 Å across.", "The LO–TO splitting is from Born charges and ε∞ found by perturbation theory with r²SCAN.", "The sums over the modes are given whether or not the crystal survives to each temperature, and leave out anharmonicity and thermal expansion.", "An instability between the calculated wavevectors could be missed, as could a weak one to a uniform strain.", "The Debye temperature is that of a Debye spectrum with the same mean frequency, and can lie far from the usual one, which rests on the sound waves.", "The dispersion's lines are in the reciprocal axes of the conventional cell, and run from Γ up to the wave that doubles the primitive cell. A point with * is interpolated, which is least sure for the lowest branches, and can make a real mode imaginary. At ζ = 0 the longitudinal modes have their shift for that direction. Only the lowest and the highest modes are listed, and … stands for the rest.", "Wavevectors q are in the reciprocal axes of the conventional cell.", "The remaining notes are on the crystal's structure and ground state.", "The gap in r²SCAN+rVV10 is typically 20 to 30% too narrow, by our tests."], "values": {"has_imaginary_modes": false, "highest_frequency_cm-1": 644, "optical_frequencies_at_gamma_cm-1": [34, 40, 41, 42, 43, 44, 45, 53, 53, 58, 58, 58, 61, 67, 68, 71, 73, 74, 75, 76, 76, 77, 79, 82, 86, 86, 89, 89, 89, 96, 99, 100, 102, 116, 120, 126, 130, 132, 132, 140, 143, 148, 150, 150, 150, 155, 155, 157, 161, 166, 166, 166, 175, 190, 190, 191, 191, 192, 192, 208, 208, 211, 212, 212, 213, 248, 249, 249, 249, 253, 253, 265, 266, 366, 367, 380, 381, 387, 387, 389, 390, 450, 451, 455, 455, 456, 456, 508, 508, 515, 520, 525, 526, 528, 534, 536, 537, 608, 609, 610, 612, 612, 623, 636, 643], "frequencies_at_zone_boundary_cm-1": {"q = (1/2, 1/2, 0)": [23, 24, 28, 29, 37, 40, 44, 46, 47, 49, 54, 55, 56, 57, 59, 62, 65, 65, 68, 70, 71, 72, 76, 77, 78, 80, 82, 83, 88, 92, 93, 94, 96, 97, 99, 106, 119, 120, 127, 130, 133, 134, 142, 144, 147, 148, 150, 152, 154, 154, 156, 160, 166, 166, 167, 172, 190, 190, 191, 191, 193, 193, 208, 208, 212, 212, 213, 214, 248, 248, 250, 250, 253, 253, 265, 265, 366, 366, 380, 381, 387, 387, 389, 390, 451, 451, 455, 455, 456, 456, 507, 507, 516, 523, 527, 527, 530, 536, 539, 542, 610, 610, 610, 612, 621, 630, 638, 639], "q = (1/2, 1/2, 1/2)": [24, 31, 31, 37, 41, 44, 45, 45, 50, 52, 54, 54, 55, 58, 58, 61, 63, 64, 66, 68, 72, 73, 76, 78, 79, 82, 84, 86, 86, 87, 90, 92, 92, 100, 101, 103, 119, 119, 126, 129, 134, 134, 142, 143, 146, 149, 151, 152, 154, 155, 158, 159, 165, 167, 167, 169, 190, 190, 191, 192, 193, 194, 208, 208, 211, 212, 213, 213, 248, 249, 249, 250, 253, 254, 265, 265, 366, 367, 380, 381, 387, 387, 390, 390, 451, 451, 455, 455, 456, 456, 509, 516, 516, 522, 524, 526, 528, 536, 537, 538, 610, 610, 611, 616, 620, 623, 640, 642], "q = (1, 0, 0)": [25, 27, 32, 36, 38, 38, 45, 45, 53, 54, 54, 55, 59, 59, 60, 61, 66, 67, 70, 70, 71, 73, 74, 75, 75, 76, 77, 82, 84, 88, 91, 94, 99, 100, 103, 104, 119, 123, 127, 132, 132, 136, 144, 145, 146, 149, 149, 152, 152, 153, 156, 157, 166, 166, 169, 171, 189, 190, 192, 192, 192, 193, 209, 209, 212, 213, 213, 214, 248, 249, 249, 250, 253, 253, 264, 264, 366, 367, 380, 380, 387, 387, 389, 389, 450, 451, 455, 455, 456, 456, 505, 507, 512, 522, 524, 529, 530, 537, 541, 544, 607, 607, 616, 618, 623, 627, 636, 637], "q = (0, 0, 1/2)": [27, 27, 31, 31, 39, 39, 42, 42, 47, 47, 55, 55, 58, 58, 60, 60, 63, 63, 71, 71, 72, 72, 76, 76, 82, 82, 84, 84, 89, 89, 90, 90, 94, 94, 103, 103, 118, 118, 126, 126, 134, 134, 142, 142, 149, 149, 150, 150, 156, 156, 160, 160, 166, 166, 169, 169, 191, 191, 191, 191, 193, 193, 208, 208, 211, 211, 212, 212, 248, 248, 250, 250, 254, 254, 266, 266, 367, 367, 381, 381, 387, 387, 390, 390, 451, 451, 455, 455, 456, 456, 515, 515, 519, 519, 525, 525, 531, 531, 538, 538, 608, 608, 612, 612, 621, 621, 644, 644], "q = (1, 0, 1/2)": [32, 32, 35, 35, 46, 46, 48, 48, 54, 54, 55, 55, 56, 56, 58, 58, 62, 62, 65, 65, 67, 67, 76, 76, 83, 83, 86, 86, 88, 88, 92, 92, 97, 97, 101, 101, 120, 120, 128, 128, 134, 134, 144, 144, 148, 148, 150, 150, 153, 153, 157, 157, 166, 166, 167, 167, 190, 190, 192, 192, 193, 193, 209, 209, 212, 212, 213, 213, 249, 249, 249, 249, 254, 254, 264, 264, 367, 367, 380, 380, 387, 387, 389, 389, 451, 451, 455, 455, 456, 456, 511, 511, 522, 522, 525, 525, 532, 532, 537, 537, 608, 608, 619, 619, 622, 622, 637, 637]}, "dispersion_cm-1": {"(ζ, 0, 0)": {"ζ = 0": [0, 0, 0, 34, 40, 41, 43, 44, 44, 45, 53, 53, 58, 58, 60, 61, 67, "…", 612, 617, 631, 636, 643], "ζ = 1/2*": [18, 22, 29, 34, 37, 41, 42, 44, 47, 48, 53, 54, 55, 58, 60, "…", 616, 619, 630, 636, 640], "ζ = 1": [25, 27, 32, 36, 38, 38, 45, 45, 53, 54, 55, 55, 59, 59, 60, 61, "…", 618, 623, 627, 636, 637]}, "(0, ζ, 0)": {"ζ = 0": [0, 0, 0, 34, 40, 42, 42, 43, 44, 45, 53, 54, 58, 58, 58, 64, 67, "…", 612, 623, 628, 636, 643], "ζ = 1/2*": [17, 20, 30, 33, 37, 39, 44, 45, 47, 49, 53, 55, 58, 58, 60, "…", 614, 623, 627, 637, 641], "ζ = 1": [25, 27, 32, 36, 38, 38, 45, 45, 53, 54, 55, 55, 59, 59, 60, 61, "…", 618, 623, 627, 636, 637]}, "(0, 0, ζ)": {"ζ = 0": [0, 0, 0, 34, 40, 41, 42, 43, 44, 45, 53, 53, 58, 58, 59, 61, 67, "…", 612, 612, 636, 639, 643], "ζ = 1/4*": [15, 15, 30, 35, 38, 39, 42, 44, 45, 46, 51, 51, 56, 57, 60, "…", 613, 615, 630, 643, 644], "ζ = 1/2": [27, 27, 31, 31, 39, 39, 42, 42, 47, 47, 55, 55, 58, 58, 60, 60, 63, 63, 71, 71, 72, 72, 75, 75, 82, 82, 84, 84, 89, 89, "…", 538, 538, 608, 608, 612, 612, 621, 621, 644, 644]}}, "density_of_states": {"bin_width_cm-1": 40, "percent_of_modes": [5, 18, 11, 13, 9, 6, 7, 0, 0, 7, 0, 6, 3, 7, 0, 7, 1]}, "mean_frequency_cm-1": 238, "mean_frequency_by_element_cm-1": {"Rb": 70, "Si": 396, "S": 243}, "debye_temperature_of_the_mean_frequency_K": 457, "widest_gap_cm-1": 99, "branch_groups": [{"branches": 36, "range_cm-1": [0, 110], "kinetic_energy_percent": {"Rb": 63, "S": 30}}, {"branches": 20, "range_cm-1": [116, 175], "kinetic_energy_percent": {"S": 87}}, {"branches": 6, "range_cm-1": [189, 194], "kinetic_energy_percent": {"S": 77, "Si": 22}}, {"branches": 6, "range_cm-1": [207, 214], "kinetic_energy_percent": {"S": 64, "Si": 35}}, {"branches": 6, "range_cm-1": [248, 254], "kinetic_energy_percent": {"S": 79, "Si": 21}}, {"branches": 2, "range_cm-1": [264, 267], "kinetic_energy_percent": {"S": 65, "Si": 34}}, {"branches": 2, "range_cm-1": [366, 367], "kinetic_energy_percent": {"S": 99}}, {"branches": 6, "range_cm-1": [380, 390], "kinetic_energy_percent": {"S": 94}}, {"branches": 6, "range_cm-1": [450, 456], "kinetic_energy_percent": {"S": 53, "Si": 47}}, {"branches": 10, "range_cm-1": [505, 545], "kinetic_energy_percent": {"Si": 66, "S": 34}}, {"branches": 8, "range_cm-1": [607, 644], "kinetic_energy_percent": {"Si": 61, "S": 39}}], "zero_point_energy_meV_per_atom": 44.4, "vibrational_free_energy_meV_per_atom": {"50 K": 43, "100 K": 39, "200 K": 20, "298 K": -9, "600 K": -136, "1000 K": -363}, "vibrational_entropy_J_per_K_mol_atoms": {"50 K": 5.2, "100 K": 12.6, "200 K": 23.8, "298 K": 31.9, "600 K": 47.9, "1000 K": 60.3}, "isochoric_heat_capacity_J_per_K_mol_atoms": {"50 K": 7.8, "100 K": 13.4, "200 K": 19.0, "298 K": 21.5, "600 K": 23.9, "1000 K": 24.6}, "isochoric_specific_heat_at_298_K_J_per_g_K": 0.5, "mean_on_site_force_constant_N_per_m": {"Rb": 29, "Si": 322, "S": 159}, "rms_displacement_along_one_axis_at_298_K_Å": {"Rb": 0.172, "Si": 0.13, "S": 0.149}, "rms_displacement_along_one_axis_at_0_K_Å": {"Rb": 0.058, "Si": 0.053, "S": 0.061}, "rms_displacement_by_axis_at_298_K_Å": {"Rb": {"a": 0.177, "b": 0.178, "c": 0.162}, "Si": {"a": 0.129, "b": 0.127, "c": 0.13}, "S": {"a": 0.149, "b": 0.148, "c": 0.149}}}, "structure": {"cell": {"a": 15.058, "b": 15.126, "c": 9.01, "beta": 106.72}, "sites": [["Rb", "8f", 0.1345, 0.071, 0.1381], ["Rb", "8f", 0.1547, 0.3635, 0.3743], ["Si", "8f", 0.0646, 0.2054, 0.6181], ["Si", "8f", 0.1057, 0.3718, 0.9005], ["S", "4e", 0, 0.5464, 0.25], ["S", "4e", 0, 0.8797, 0.25], ["S", "8f", 0.0423, 0.2856, 0.0324], ["S", "8f", 0.117, 0.1298, 0.4764], ["S", "8f", 0.1699, 0.2876, 0.7649], ["S", "8f", 0.2046, 0.4454, 0.0505]], "relaxed_in": "r²SCAN+rVV10", "starting_structure": "a calculated one from the Materials Cloud three-dimensional crystals database, as copied in the data set Massive Atomic Diversity"}, "ground_state": {"method": "r²SCAN+rVV10", "program": "dft", "energy_above_hull_meV_per_atom": 0, "magnetic_order": "none"}, "notes_on_the_results": {"notes": ["The optical frequencies at Γ are without the shift of the longitudinal modes, which takes none above the highest.", "The zone's boundary is listed only where a wave doubles the cell. The softest mode there has 48% of its kinetic energy on Rb, 39% on S and 13% on Si. S moves furthest."]}, "run_times": {"this_property": ["r²SCAN+rVV10 single point, 247 runs: from 9 s (36 atoms, 16 k-points) to 97 s (72 atoms, 8 k-points) on 16 vCPUs, summing to 2.0 h.", "r²SCAN DFPT permittivity and Born charges with their ground state (36 atoms, 12 k-points, further k-points of its own for the field's response): 79 s on 16 vCPUs (Intel Xeon).", "phonopy, phonon spectrum and thermal properties from given force constants (36 atoms): 11 s on 4 vCPUs (AMD EPYC).", "phonopy, phonon density of states from given force constants (36 atoms): 4 s on 4 vCPUs (AMD EPYC).", "phonopy, phonon dispersion from given force constants (36 atoms): 2 s on 4 vCPUs (AMD EPYC).", "Together these used 33 vCPU-hours."]}}